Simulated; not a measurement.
{"formula": "RbSrFeBr5", "space_group": "C2/c", "property": "relaxed structure and formation energy", "method": {"name": "r²SCAN+U+rVV10 (U = 2.5 eV on Fe)", "program": "dft", "known_error": "On oxides and halides with a U in our tests, it missed measured formation enthalpies by 0.03 eV per atom and volumes by 2% on average. Its competing phases and elements may have used any of our builds. Put on one zero, their energies agreed within 0.13 meV per atom in nine of ten, but about one magnetic run in fifty ended in another state."}, "notes": ["A learned potential took the relaxation's first steps, and DFT finished it. No distortion of lower symmetry was looked for, except any that an order of spins or orbitals brings, so the crystal may be unstable against one.", "The hull is built from a list of measured and predicted phases of these elements, in the same method. Most of those were relaxed by a learned potential and then loosely by DFT, which in a few left the potential's cell as it was.", "The energies of the metals with a U, and of O₂, F₂ and Cl₂, each have a shift that is fitted to measured formation enthalpies.", "A label such as Br1 counts that element's sites, in the structure's order.", "The formation energy is relative to bcc Rb, fcc Sr (ferromagnetic in r²SCAN+rVV10, unlike the real metal; the moments lower that metal by about 8 meV per Sr atom), Fe's fitted energy and solid Br₂.", "Our list of phases has no other structure of this formula, so none was compared.", "Its gap is called direct or indirect in the zone of the magnetic cell, which is twice as large as the crystal's primitive cell and folds its bands.", "In our tests on five chlorides and bromides, the gap in r²SCAN with a U was up to 1.5 eV too narrow.", "r²SCAN+U+rVV10 can choose the wrong magnetic order, or give one to a crystal that really has none."], "caution": "Some of these results are doubtful; see the notes after them.", "values": {"formation_energy_eV_per_atom": -1.667, "energy_above_hull_meV_per_atom": 79, "band_gap_eV": 2.94, "gap_is_direct": false, "least_direct_gap_eV": 2.96, "density_g_per_cm3": 3.56, "volume_Å3_per_atom": 36.66, "magnetic_order": "antiferromagnetic", "kind_of_order_is_decided_in_this_method": false, "net_moment_μB_per_formula_unit": 0.0, "dimensions_of_bonding": 3, "is_polar": false, "nearest_neighbours_Å": {"Fe–Br": 2.46, "Sr–Br": 2.91, "Rb–Br": 3.29}, "neighbours": {"Rb": "9 Br (5 at 3.29 to 3.46 and 4 at 4.09 to 4.17 Å)", "Sr": "6 Br (2 at 2.91, 2 at 3.07 and 2 at 3.10 Å) [SrBr₆ octahedron, angles 81 to 99°]", "Fe": "4 Br (2 at 2.46 and 2 at 2.49 Å) [FeBr₄ tetrahedron, angles 101 to 116°]", "Br1": "2 Sr at 2.91 Å (126° apart) and 1 Rb at 3.29 Å", "Br2": "1 Fe at 2.46 Å, 1 Sr at 3.07 Å and 2 Rb at 3.39 and 4.09 Å", "Br3": "1 Fe at 2.49 Å, 1 Sr at 3.10 Å and 2 Rb at 3.46 and 4.17 Å"}, "lowest_mixture_of_other_formulas": [{"formula": "RbSr2Br5", "space_group": "P2_1/c", "share_of_atoms": 0.5, "formation_energy_eV_per_atom": -2.347, "structure_is_from": "the Materials Project"}, {"formula": "RbFeBr3", "space_group": "P6_3/mmc", "share_of_atoms": 0.312, "formation_energy_eV_per_atom": -1.331, "structure_is_by_analogy": true}, {"formula": "FeBr2", "space_group": "P-3m1", "share_of_atoms": 0.188, "formation_energy_eV_per_atom": -0.838, "structure_is_from": "the Materials Project"}], "energy_above_that_mixture_meV_per_atom": 79}, "structure": {"cell": {"a": 9.471, "b": 12.898, "c": 10.378, "beta": 112.28}, "sites": [["Rb", "4e", 0, 0.3571, 0.25], ["Sr", "4a", 0, 0, 0], ["Fe", "4e", 0, 0.6827, 0.25], ["Br", "4e", 0, 0.1018, 0.25], ["Br", "8f", 0.1265, 0.2118, 0.6275], ["Br", "8f", 0.17, 0.4269, 0.9442]], "relaxed_in": "r²SCAN+U+rVV10 (U = 2.5 eV on Fe)", "before_relaxation": {"source": "a calculated one from the Alexandria database", "space_group": "C2/c", "cell": {"a": 9.834, "b": 13.056, "c": 10.79, "beta": 113.38}, "sites": [["Rb", "4e", 0, 0.3499, 0.25], ["Sr", "4a", 0, 0, 0], ["Fe", "4e", 0, 0.6836, 0.25], ["Br", "4e", 0, 0.0935, 0.25], ["Br", "8f", 0.1191, 0.2116, 0.6325], ["Br", "8f", 0.1717, 0.4284, 0.9267]]}}, "notes_on_the_results": {"notes": ["The lowest orders that were compared lie within 1 meV per magnetic atom of each other, so in this method the crystal would order only below about 10 K, if at all, unless other pairs of spins couple more strongly.", "Through its 6 Br, Sr shares corners with 2 Sr (Sr–Br–Sr 126°) and 4 Fe. Through its 4 Br, Fe shares corners with 4 Sr. That count leaves out Rb.", "The magnetic order is undecided, since the lowest states are too close to rank with confidence.", "Occupations of the d shells' natural orbitals, out of 1 for each spin, with U = 2.5 eV on Fe: Fe, majority 1.00 × 5 and minority 0.99, 0.10, 0.09, 0.06, 0.05.", "The electrons with a U may settle in several states, and this is the lowest that a search found in this cell."]}, "run_times": {"relaxation_and_ground_state": ["The learned potential PET-OMat, first guess at the structure, which DFT may not use (16 atoms): 11 s on 4 vCPUs (AMD EPYC).", "r²SCAN+U+rVV10 single point, 13 runs (spin-polarised): from 8 s (16 atoms, 18 k-points, light settings) to 35 s (32 atoms, 8 k-points, light settings) on 16 vCPUs, summing to 3.7 min.", "r²SCAN+U+rVV10 single point, 5 runs (16 atoms, light settings): from 10 s (12 k-points) to 40 s (12 k-points, spin-polarised) on 4 vCPUs (Intel Xeon), summing to 2.2 min.", "r²SCAN+U+rVV10 search for the lowest filling of the orbitals (16 atoms, 9 k-points, spin-polarised, light settings): 3.8 min on 4 vCPUs (Intel Xeon).", "r²SCAN+U+rVV10 search for the lowest filling of the orbitals (32 atoms, 4 k-points, spin-polarised, light settings): 31 s on 16 vCPUs (Intel Xeon).", "r²SCAN+U+rVV10 relaxation, 4 runs (spin-polarised): from 18 s (16 atoms, 18 k-points, 7 steps) to 70 s (32 atoms, 48 k-points, 2 steps) on 16 vCPUs, summing to 2.7 min.", "r²SCAN+U+rVV10 single point with band energies, 2 runs (32 atoms, 48 k-points, spin-polarised): 77 s (bands at 10 k-points) and 2.1 min (bands at 35 k-points) on 16 vCPUs (Intel Xeon).", "Together these used 3.2 vCPU-hours."]}}